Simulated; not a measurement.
{"formula": "CrFe5", "space_group": "Cmmm", "property": "orbital make-up of the electronic states", "method": {"name": "r²SCAN, with Löwdin's projections of the states", "program": "our DFT code", "known_error": "In our tests on 61 crystals, our DFT code and VASP agreed within 0.05 eV on a centre and 1 point on a share nine times in ten, but another choice of orbitals often changes a share by 10 to 60% of itself, and typically moves a centre by 0.1 eV, or by 0.3 for an early metal's d and 0.7 for a metal's p."}, "notes": ["Our DFT code projects the states on free atoms' orbitals, made orthogonal by Löwdin's method, and our own script averages over energy, so counts and shares are approximate.", "A shell's centre is the mean energy of the middle 80% of its filled states, over all its element's atoms, and its marks are the means around their 10% and 90% points. Its count includes its share of the bonds, so a formally empty shell has one too.", "Energies are from the Fermi level, and states are counted down to −12 eV, or −17 for Cr 3d. A shell may have gaps between its marks, so its centre is a mean and needn't be a level. Weight in a distant band can pull a mark far out, and the centre too.", "Densities of states are of both spins, and are converged to about 5%, except beside narrow peaks and in dips. Those at the Fermi level are averaged over about 0.1 eV, so beside a steep edge they take in its tail.", "The rest of the states lies in shells that aren't named, such as most elements' outer s, or in no orbital, as between the atoms. Most metals' empty p shells aren't projected on, so their neighbours' counts and shares take in part of that weight.", "The remaining notes are on the crystal's structure and ground state.", "r²SCAN puts the magnetic metals Cr, Fe and Co too low in energy beside many of their compounds, so one that has been made can seem unstable, most of all where that element is among its competing phases.", "r²SCAN can give a metal moments that are too large, or that the real one lacks, and can choose the wrong order."], "caution": "The crystal's structure or ground state is in some doubt; see the notes after the results.", "structure": {"cell": {"a": 2.904, "b": 12.08, "c": 4.025}, "sites": [["Cr", "2a", 0, 0, 0], ["Fe", "2c", 0.5, 0, 0.5], ["Fe", "4i", 0, 0.3323, 0], ["Fe", "4j", 0, 0.1668, 0.5]], "relaxed_in": "r²SCAN", "starting_structure": "a calculated one from the Alexandria database"}, "values": {"filled_shells": {"Cr 3d": {"electrons_per_atom": 5.1, "centre_eV": -3.09, "lower_mark_eV": -4.7, "upper_mark_eV": -1.0}, "Fe 3d": {"electrons_per_atom": 6.7, "centre_eV": -2.73, "lower_mark_eV": -4.7, "upper_mark_eV": -1.0}}, "states_at_the_fermi_level_per_eV_per_atom": 0.54, "mean_states_per_eV_per_atom_in_ranges_from_the_fermi_level": {"−1.5 to 0 eV": 0.95, "−0.3 to 0 eV": 0.52, "0 to 0.3 eV": 0.6, "0 to 1.5 eV": 1.03}, "shares_at_the_fermi_level_percent": {"Fe 3d": 61, "Cr 3d": 27, "the rest": 12}, "states_at_the_fermi_level_per_eV_per_atom_of_its_element": {"Cr 3d": 0.87, "Fe 3d": 0.39}}, "ground_state": {"method": "r²SCAN", "program": "our DFT code", "energy_above_hull_meV_per_atom": 68, "magnetic_order": "ferrimagnetic"}, "notes_on_the_results": {"notes": ["Within 1.5 eV of the Fermi level the density of states, per eV and atom and averaged over about 0.1 eV, is highest (1.40) at −1.20 eV. Within 1.5 eV of the Fermi level it is lowest (0.49) at −0.25 eV.", "The remaining notes are on the crystal's structure and ground state.", "The crystal's relaxation moved far from the starting structure.", "The crystal's relaxation began in space group Amm2 with 6 atoms in the primitive cell, and ended within 0.03 Å of the higher symmetry of space group Cmmm."]}, "run_times": {"this_property": ["Our DFT code, r²SCAN single point with density of states (6 atoms, 1,521 k-points, 8,464-point k-mesh for the density of states, spin-polarised): 2.2 min on 16 vCPUs (Intel Xeon)."]}}